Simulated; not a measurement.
{"material": "amorphous Si₅₃Al₄₇ oxynitride with 37% N", "nominal_atomic_percent": {"Al": 18.88, "N": 22.14, "O": 37.69, "Si": 21.29}, "how_its_cells_were_made": "The learned potential PET-MAD-S 1.6 cooled 6 melts of about 100 atoms (starting temperature 3700 to 4300 K) at 81 to 95 K/ps, with its pressure corrected to DFT's, to 45% of their starting temperature, and then to 300 K in a few ps. VASP, in r²SCAN+rVV10 without spin, then relaxed each glass's atoms and volume at 0 K. Springs kept the hot anions from pairing. So fast a quench leaves more disorder than a real glass has, and the composition may really crystallise or unmix.", "cell": "Number 1 of 6. One cell's values scatter about the glass's.", "atoms_in_the_cell": {"Al": 19, "N": 23, "O": 38, "Si": 22}, "structure": {"method": "A learned potential's quench, last relaxed in r²SCAN+rVV10 by our DFT code.", "cubic_cell_side_angstrom": 10.366, "positions_angstrom": {"Al": [[3.76, 5.26, 7.57], [1.94, 2.87, 7.1], [6.02, 6.49, 1.11], [1.44, 8.12, 4.28], [9.25, 9.27, 4.25], [2.04, 3.12, 10.15], [2.83, 0.48, 8.84], [2.77, 6.17, 1.27], [1.26, 8.64, 9.4], [0.47, 10.34, 6.39], [9.74, 2.37, 8.57], [4.74, 3.6, 5.85], [6.16, 9.72, 0.07], [8.3, 0.64, 6.32], [7.72, 8.38, 6.42], [2.17, 3.62, 2.67], [4.93, 1.8, 3.61], [6.85, 4.24, 0.2], [6.42, 7.04, 8.56]], "N": [[3.39, 5.15, 2.98], [0.92, 9.98, 4.49], [3.12, 7.9, 3.56], [2.19, 7.28, 10.12], [2.55, 4.81, 10.32], [2.01, 5.76, 7.75], [4.22, 5.51, 5.72], [10.12, 6.06, 9.32], [9.07, 6.93, 1.5], [7.18, 6.04, 9.99], [3.04, 1.6, 10.25], [3.9, 2.7, 2.2], [5.94, 4.76, 1.64], [6.11, 4.44, 6.85], [2.12, 0.96, 6.99], [9.91, 5.98, 6.41], [9.01, 2.41, 2.64], [9.27, 9.37, 6.1], [9.59, 1.68, 10.32], [9.82, 4.98, 3.68], [1.17, 2.46, 3.77], [8.65, 9.85, 2.55], [3.26, 0.46, 3.03]], "O": [[4.56, 6.44, 8.62], [3.61, 3.44, 7.31], [0.47, 8.19, 7.9], [8.24, 0.9, 4.63], [5.44, 6.78, 4.24], [6.24, 7.23, 6.73], [7.51, 5.64, 5.07], [4.87, 10.36, 1.03], [5.35, 3.56, 4.1], [1.12, 0.07, 9.41], [1.05, 2.99, 8.64], [6.85, 9.91, 6.9], [9.74, 1.26, 7.2], [6.61, 7.75, 2.13], [8.59, 3.61, 8.15], [7.61, 8.27, 4.59], [9.11, 3.4, 5.33], [8.22, 7.52, 7.96], [1.88, 6.51, 5.1], [3.64, 9.63, 5.47], [8.75, 4.25, 0.61], [10.18, 7.69, 3.73], [0.87, 3.35, 1.27], [6.92, 1.9, 7.11], [6.55, 0.65, 9.37], [0.97, 0.54, 1.8], [5.5, 8.41, 9.41], [4.39, 1.78, 5.37], [4.35, 7.06, 0.8], [7.7, 8.97, 0.16], [6.43, 1.39, 2.81], [1.22, 6.15, 2.11], [4.53, 0.62, 7.67], [6.28, 3.29, 9.28], [3.13, 9.08, 8.92], [1.38, 3.99, 5.89], [5.44, 9.4, 3.74], [10.19, 9.1, 0.43]], "Si": [[4.79, 4.15, 2.64], [1.21, 5.54, 6.3], [10.14, 6.36, 2.72], [3.56, 6.34, 4.31], [8.99, 5.07, 5.23], [9.94, 3.2, 3.89], [3.79, 1.16, 1.31], [0.21, 0.35, 0.39], [6.15, 0.63, 7.87], [7.99, 1.03, 3.03], [6.01, 5.87, 5.79], [1.5, 0.79, 3.36], [1.56, 5.84, 9.38], [6.32, 8.05, 3.65], [9.63, 2.89, 1.15], [9.76, 6.95, 7.86], [3.83, 9.38, 3.83], [3.9, 7.7, 9.6], [8.77, 8.68, 1.29], [7.02, 3.44, 7.85], [3.62, 0.64, 6.28], [8.86, 5.94, 0.1]]}}, "density": {"method": "The volume that VASP's r²SCAN+rVV10 gave after the learned potential's quench.", "known_error": "It was 4% from the measured density (root mean square) in 45 oxide glasses and dense films.", "g_per_cm3": 3.07}, "thermal_conductivity": {"method": "Calculated by the harmonic theory of Allen and Feldman, in r²SCAN+rVV10 without spin, by our plane-wave PAW DFT code. That relaxed the cell's atoms again at its volume, to 0.003 eV/Å, and found its force constants by perturbation theory, at 500 eV and Γ. They were interpolated to 4×4×4 wavevectors, with the long-ranged forces of the Born charges. A mode's diffusivity sums its couplings to the others by the heat flux, and we gave that sum's delta function a Gaussian's standard deviation of 1.6 meV, which is four spacings of the lower half of the modes. The modes have Bose–Einstein statistics, and the structure is frozen at every temperature. Anharmonicity, the long free paths of sound waves, any electrons' heat and a film's interfaces are left out.", "known_error": "It usually reads low, and it failed its check on films. For about 55 bulk oxide glasses at room temperature, it gave a median 0.8 of the measured value, and 0.65 to 1.1 for eight in ten. About a quarter of those were measured as diffusivities, which we multiplied by our own heat capacities. For 19 oxide and nitride films the median was 0.8 too, but that range was 0.5 to 1.6, and it predicted the changes between one laboratory's films no better than assuming none. In–Zn and In–Ga–Zn oxides read 0.45 to 0.75, and no oxide of Hf or Zr could be checked. Other temperatures are nearly unchecked, and the cold values can be much lower still, as Si₃N₄'s was at 100 K.", "at_300_k_w_per_m_k": 1.34, "along_x_y_and_z_at_300_k_w_per_m_k": [1.35, 1.35, 1.32], "by_temperature_w_per_m_k": {"100 K": 0.508, "150 K": 0.806, "200 K": 1.04, "250 K": 1.21, "300 K": 1.34, "400 K": 1.51, "500 K": 1.62, "600 K": 1.68}}, "dielectric_response": {"method": "Perturbation theory in r²SCAN+rVV10 by our DFT code, on a shifted 2×2×2 mesh, with the ions' part from the harmonic modes at Γ. One soft mode can dominate that part in a cell.", "known_error": "These weren't themselves checked against measurements. In 356 oxide cells both constants were a median 2% above those of a method in VASP, whose static constant erred by about 25% against measured oxides. That one was 1.6 to 1.8 times too high for five of nine films with much La or Zr, and only 0.4 to 0.6 of the four highest measured constants, those of Nb₂O₅, SrTa₂O₆, LaLuO₃ and a bismuth borate.", "electronic_dielectric_constant": 3.27, "static_dielectric_constant": 9.38, "mean_born_charges_e": {"Al": 2.82, "N": -2.26, "O": -1.94, "Si": 3.28}}, "run_times": ["r²SCAN+rVV10 relaxation, perturbation theory with a field and Allen–Feldman sums in our DFT code (102 atoms): 453 s on 16 vCPUs (AMD EPYC)."]}